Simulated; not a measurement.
{"formula": "La5Pd5Pt2", "space_group": "C2/m", "property": "optical response and colour of a metal", "method": {"name": "r²SCAN", "program": "dft", "known_error": "In our tests on 21 metals, its reflectance near 633 nm missed the measured one by 4 percentage points in the median, but by 19 to 28 in copper, TiN and AuAl₂, and in an earlier test by 38 in VN."}, "notes": ["The spectrum is that of independent particles, without local fields or spin–orbit coupling. The free electrons' damping isn't calculated, but taken as 0.1 eV. The transitions between bands are smeared by 0.1 eV, and their lifetimes, which would smooth peaks and dips, are left out.", "A reflectance is a flat surface's at normal incidence, and the colour is that of its mirror reflection in daylight. They and ε are means over polarisations. The film is free-standing and has that mean ε, and the sunlight is AM1.5G. The sphere is far smaller than the wavelength, and a value for a range is a mean over photon energy. The dip is the lowest clear local minimum from 390 to 750 nm, and its place is only rough.", "r²SCAN misplaces the f levels of La, so the transitions from or to them are unreliable.", "The lowest plasmon is taken as the first energy at which ε₁ rises through zero with an ε₂ under 2, or under 5 if that zero is sharp. The strongest peak of energy loss can lie far higher. Over 8 eV ε₁ often grazes zero, so the plasmon can be many eV wide, and another zero could have counted. Its energy hasn't been tested against measurement."], "values": {"unscreened_plasma_energy_of_free_electrons_eV": 2.8, "least_unscreened_plasma_energy_over_polarisations_eV": 2.49, "polarisation_of_plasmon_and_onset": "in the direction in which the crystal conducts best", "lowest_plasmon_eV": 10.19, "interband_onset_eV": null, "reflectance_percent": {"450 nm": 44, "550 nm": 44, "633 nm": 49, "650 nm": 50}, "permittivity_at_633_nm": {"ε1": 0.36, "ε2": 15}, "dip_in_reflectance": {"wavelength_nm": 500, "reflectance_percent": 42}, "interband_ε2": {"0.5 eV": 68, "0.75 eV": 37, "1 eV": 24, "1.25 eV": 20, "1.5 eV": 19, "2 eV": 15, "3 eV": 14, "5 eV": 8.0}, "colour_CIELAB": {"L*": 73, "a*": 4, "b*": 1, "C*": 5}, "sunlight_absorbed_by_an_opaque_piece_percent": 47, "daylight_through_a_10_nm_film_percent": 33, "width_of_hyperbolic_range_eV": 0.0, "absorption_of_a_small_sphere_in_water_um2_per_um3": {"400 to 700 nm": 16, "700 to 1350 nm": 6.6}, "mean_interband_ε2_from_800_to_2500_nm": 30}, "structure": {"cell": {"a": 15.846, "b": 4.143, "c": 11.437, "beta": 129.81}, "sites": [["La", "2a", 0, 0, 0], ["La", "4i", 0.1032, 0, 0.4148], ["La", "4i", 0.2047, 0, 0.8246], ["Pd", "2d", 0, 0.5, 0.5], ["Pd", "4i", 0.2758, 0, 0.3378], ["Pd", "4i", 0.4193, 0, 0.1455], ["Pt", "4i", 0.3665, 0, 0.7472]], "relaxed_in": "r²SCAN", "starting_structure": "a calculated one from the Alexandria database"}, "ground_state": {"method": "r²SCAN", "program": "dft", "energy_above_hull_meV_per_atom": 78, "magnetic_order": "none"}, "notes_on_the_results": {"notes": ["The free electrons' plasma energy is 2.80 eV (3.0 at 3° from a, 2.9 along b and 2.5 nearly perpendicular to the ab plane). The plasmon is given for light polarised in the direction in which the crystal conducts best. That polarisation's ε₁ first rises through zero at 1.42 eV, but with an ε₂ of 20 that is too damped to count as a plasmon. The lowest zero that is sharp, or has little loss, is the plasmon at 10.19 eV.", "For light polarised in the direction in which the crystal conducts best, the ε₂ of the transitions between bands is already over 1 at 0.3 eV, the lowest energy that is looked at, so no onset is given. A clear window, in which it stays under 1 just above the plasmon, is looked for only where the plasmon lies under 5 eV.", "At 633 nm, by axis, ε is −2.8 + 15i at 8° from a, 1.3 + 16i along b and 2.7 + 15i nearly perpendicular to the ab plane. Depending on the polarisation, the reflectance runs from 46 to 53%, a contrast of 7 points.", "The absorption of a small sphere of it in water has no strong, clear peak between 0.5 and 5 eV, but rises to 67 μm² per μm³ by 5 eV. The sphere's plasmon needs ε₁ near −3.5 and a small ε₂.", "From 1.57 eV to 2.44 eV, ε₁ is negative for one polarisation and positive for another, and that is the widest of several such stretches. But to count as hyperbolic it has to be larger in size than ε₂ in both, and no such range is 0.05 eV wide. Within that stretch it comes nearest at 1.88 eV, where ε is −3.6 + 17i at 11° from a and 2.9 + 16i at 29° from c."]}, "run_times": {"this_property": ["r²SCAN single point with independent-particle optics (12 atoms, 240 k-points, 268 bands, k·p interpolation between the k-points): 3.1 min on 16 vCPUs (Intel Xeon)."]}}